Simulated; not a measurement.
{"formula": "RbCaZnBr5", "space_group": "C2/c", "property": "refractive index and optical absorption", "method": {"name": "r²SCAN+rVV10 by independent particles, moved to HSE06's gap, without excitons, local fields, phonons or spin–orbit coupling", "program": "dft", "known_error": "In our tests on 54 crystals with direct gaps over 1.2 eV, it missed the refractive index measured below the gap by 3% on average, while Abbe numbers were about a quarter too high, and absorption near the edge was often only half the measured."}, "notes": ["The onsets rest on HSE06's gap, which is too narrow in such halides, and leave out excitons, which lower a real edge and so take back part of that error. In our tests on five, that gap lay from 1.5 eV under the measured edge of absorption to 0.3 above it.", "The remaining notes are on the crystal's structure and ground state.", "The gap of a halide in r²SCAN+rVV10 is typically 25 to 35% too narrow, by our tests."], "caution": "Some of these results are doubtful; see the notes after them.", "values": {"refractive_index_at_long_wavelengths": 1.74, "electronic_permittivity": 3.02, "refractive_index_at_589_nm": 1.77, "refractive_index_at_589_nm_by_polarisation": {"at 11° from a": 1.76, "along b": 1.77, "at 12° from c": 1.78}, "birefringence_at_long_wavelengths": 0.023, "birefringence_at_589_nm": 0.025, "abbe_number": 33, "onset_of_direct_absorption_at_1_per_μm_eV": 5.16, "onset_above_band_gap_eV": 0.07, "onset_of_direct_absorption_at_10_per_μm_eV": 5.79, "direct_absorption_at_589_nm_per_μm": 0, "efficiency_of_an_ideal_solar_cell_0.5_μm_thick_by_direct_absorption_percent": 0.0}, "structure": {"cell": {"a": 9.369, "b": 12.492, "c": 10.073, "beta": 113.22}, "sites": [["Rb", "4e", 0, 0.3534, 0.25], ["Ca", "4a", 0, 0, 0], ["Zn", "4e", 0, 0.6854, 0.25], ["Br", "4e", 0, 0.0893, 0.25], ["Br", "8f", 0.1208, 0.2106, 0.6219], ["Br", "8f", 0.1809, 0.4248, 0.942]], "relaxed_in": "r²SCAN+rVV10", "starting_structure": "a calculated one from the Alexandria database"}, "ground_state": {"method": "r²SCAN+rVV10", "program": "dft", "energy_above_hull_meV_per_atom": 25, "magnetic_order": "none"}, "notes_on_the_results": {"notes": ["Every transition is moved up by 0.72 eV, which makes the least direct gap 5.10 eV, as in HSE06. That is also its band gap.", "The transition across r²SCAN+rVV10's least direct gap, at Γ, is allowed: its Kane energy 2|p|²/m is 2.44 eV, as a mean over polarisations. Another strong transition lies only 0.13 eV higher, and isn't counted.", "Some polarisation reaches 1 per μm at 5.11 eV, and at 5.26 eV all of them do, a spread of 0.15 eV. The first polarisation lies at 52° from a and the last at 31° from c, 88° apart.", "Up to 12 eV, the mean ε₂, smoothed by 0.1 eV, has peaks of 2.1 at 6.5 eV and 4.2 at 8.7 eV.", "Spin–orbit coupling, which is left out, narrows the least direct gap by 0.14 eV, and may move the onsets by as much."]}, "run_times": {"this_property": ["HSE06 single point with band energies (16 atoms, 12 k-points, bands at 4 k-points): 10 s on 16 vCPUs (AMD EPYC).", "r²SCAN+rVV10 single point with independent-particle optics (16 atoms, 36 k-points, 18-point k-mesh for the optics, 169 bands, k·p interpolation between the k-points): 2.6 min on 4 vCPUs (Intel Xeon).", "r²SCAN+rVV10 single point with independent-particle optics (16 atoms, 36 k-points, 1 k-point for the optics, 54 empty bands): 59 s on 4 vCPUs (Intel Xeon).", "Together these used 17 vCPU-minutes."]}}